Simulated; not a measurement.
{"formula": "Mg2AgAl3", "space_group": "P6_3/mmc", "property": "optical response and colour of a metal", "method": {"name": "r²SCAN", "program": "dft", "known_error": "In our tests on 21 metals, its reflectance near 633 nm missed the measured one by 4 percentage points in the median, but by 19 to 28 in copper, TiN and AuAl₂, and in an earlier test by 38 in VN."}, "notes": ["The spectrum is that of independent particles, without local fields or spin–orbit coupling. The free electrons' damping isn't calculated, but taken as 0.1 eV. The transitions between bands are smeared by 0.1 eV, and their lifetimes, which would smooth peaks and dips, are left out.", "A reflectance is a flat surface's at normal incidence, and the colour is that of its mirror reflection in daylight. They and ε are means over polarisations. The film is free-standing and has that mean ε, and the sunlight is AM1.5G. The sphere is far smaller than the wavelength, and a value for a range is a mean over photon energy.", "The lowest plasmon is taken as the first energy at which ε₁ rises through zero with an ε₂ under 2, or under 5 if that zero is sharp. The strongest peak of energy loss can lie far higher. Over 8 eV ε₁ often grazes zero, so the plasmon can be many eV wide, and another zero could have counted. Its energy hasn't been tested against measurement."], "values": {"unscreened_plasma_energy_of_free_electrons_eV": 5.6, "least_unscreened_plasma_energy_over_polarisations_eV": 4.42, "polarisation_of_plasmon_and_onset": "across c", "lowest_plasmon_eV": 13.22, "interband_onset_eV": null, "reflectance_percent": {"450 nm": 77, "550 nm": 76, "633 nm": 77, "650 nm": 77}, "permittivity_at_633_nm": {"ε1": -25, "ε2": 30}, "interband_ε2": {"0.5 eV": 114, "0.75 eV": 111, "1 eV": 69, "1.25 eV": 53, "1.5 eV": 43, "2 eV": 28, "3 eV": 12, "5 eV": 2.4}, "plasmonic_quality_−ε1/ε2_at_633_nm": 0.84, "colour_CIELAB": {"L*": 90, "a*": 1, "b*": 0, "C*": 1}, "sunlight_absorbed_by_an_opaque_piece_percent": 23, "daylight_through_a_10_nm_film_percent": 14, "width_of_hyperbolic_range_eV": 0.0, "absorption_of_a_small_sphere_in_water_um2_per_um3": {"400 to 700 nm": 7.7, "700 to 1350 nm": 2.3}, "mean_interband_ε2_from_800_to_2500_nm": 77}, "structure": {"cell": {"a": 5.399, "c": 8.582}, "sites": [["Mg", "4f", "1/3", "2/3", 0.0656], ["Ag", "2a", 0, 0, 0], ["Al", "6h", 0.8289, 0.6578, 0.25]], "relaxed_in": "r²SCAN", "starting_structure": "a guess, made by putting other elements into another crystal's structure, and relaxing or resizing it with learned potentials"}, "ground_state": {"method": "r²SCAN", "program": "dft", "energy_above_hull_meV_per_atom": 8, "magnetic_order": "none"}, "notes_on_the_results": {"notes": ["The free electrons' plasma energy is 5.60 eV (6.1 across c and 4.4 along c). The plasmon is given for light polarised across c, where the crystal conducts best. With the transitions between bands, the lowest plasmon lies at 13.22 eV, where that polarisation's ε₁ rises through zero and ε₂, with the free electrons' part, is 0.41.", "For light polarised across c, the ε₂ of the transitions between bands is already over 1 at 0.3 eV, the lowest energy that is looked at, so no onset is given. A clear window, in which it stays under 1 just above the plasmon, is looked for only where the plasmon lies under 5 eV.", "At 633 nm, depending on the polarisation, it reflects 80% across c and 71% along c, a contrast of 9 points.", "The absorption of a small sphere of it in water has no strong, clear peak between 0.5 and 5 eV, but rises to 105 μm² per μm³ by 5 eV. The sphere's plasmon needs ε₁ near −3.5 and a small ε₂.", "From 0.46 eV to 0.74 eV, ε₁ is negative for one polarisation and positive for another. But to count as hyperbolic it has to be larger in size than ε₂ in both, and no such range is 0.05 eV wide. Within that stretch it comes nearest at 0.56 eV, where ε is −69 + 167i across c and 30 + 81i along c."]}, "run_times": {"this_property": ["r²SCAN single point with independent-particle optics (12 atoms, 320 k-points, 116 bands, k·p interpolation between the k-points): 80 s on 4 vCPUs (AMD EPYC)."]}}